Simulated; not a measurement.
{"formula": "TiNb2Mo", "space_group": "P4/mmm", "property": "relaxed structure and formation energy", "method": {"name": "r²SCAN", "program": "dft", "known_error": "On alloys and other crystals with few anions or none in our tests, it missed measured formation enthalpies by 0.05 eV per atom and volumes by 1.5% on average. Its competing phases and elements may have used any of our builds. Put on one zero, their energies agreed within 0.13 meV per atom in nine of ten, but about one magnetic run in fifty ended in another state."}, "notes": ["A learned potential took the relaxation's first steps, and DFT finished it. No distortion of lower symmetry was looked for, except any that an order of spins or orbitals brings, so the crystal may be unstable against one.", "The hull is built from a list of measured and predicted phases of these elements, in the same method. Most of those were relaxed by a learned potential and then loosely by DFT, which in a few left the potential's cell as it was.", "In our tests the cohesive energies of 22 transition metals missed by 0.4 eV per atom on average, and a compound carries its elements' errors in proportion.", "The states at the Fermi level are averaged over about 0.1 eV.", "The formation energy is relative to ω-Ti (lower in r²SCAN than its usual form), bcc Nb and bcc Mo."], "caution": "Some of these results are doubtful; see the notes after them.", "values": {"formation_energy_eV_per_atom": -0.033, "energy_above_hull_meV_per_atom": 42, "cohesive_energy_eV_per_atom": 5.83, "band_gap_eV": 0.0, "states_at_fermi_level_per_eV_per_atom": 1.21, "unenhanced_sommerfeld_coefficient_mJ_per_K2_per_mol_of_atoms": 2.84, "density_g_per_cm3": 7.99, "volume_Å3_per_atom": 17.12, "magnetic_order": "antiferromagnetic", "kind_of_order_is_decided_in_this_method": false, "net_moment_μB_per_formula_unit": 0.0, "dimensions_of_bonding": 3, "is_polar": false, "nearest_neighbours_Å": {"Nb–Mo": 2.76, "Ti–Nb": 2.86}, "neighbours": {"Ti": "8 Nb at 2.86 Å, 4 Ti at 3.22 Å and 2 Mo at 3.30 Å", "Nb": "4 Mo at 2.76 Å, 4 Ti at 2.86 Å and 6 Nb (1 at 3.13, 4 at 3.22 and 1 at 3.48 Å)", "Mo": "8 Nb at 2.76 Å, 4 Mo at 3.22 Å and 2 Ti at 3.30 Å"}, "lowest_mixture_of_other_formulas": [{"formula": "Nb2Mo", "space_group": "I4/mmm", "share_of_atoms": 0.75, "formation_energy_eV_per_atom": -0.1, "structure_is_from": "Alexandria"}, {"formula": "Ti", "share_of_atoms": 0.25}], "energy_above_that_mixture_meV_per_atom": 42}, "structure": {"cell": {"a": 3.219, "c": 6.609}, "sites": [["Ti", "1a", 0, 0, 0], ["Nb", "2h", 0.5, 0.5, 0.2631], ["Mo", "1b", 0, 0, 0.5]], "relaxed_in": "r²SCAN", "before_relaxation": {"source": "a calculated one from the Alexandria database", "space_group": "P4/mmm", "cell": {"a": 3.227, "c": 6.626}, "sites": [["Ti", "1a", 0, 0, 0], ["Nb", "2h", 0.5, 0.5, 0.2611], ["Mo", "1b", 0, 0, 0.5]]}}, "notes_on_the_results": {"notes": ["Another structure of this formula, one from Alexandria in space group Immm, lies 26 meV per atom below the crystal. That structure has a formation energy of −0.059 eV per atom and 17.1 Å³ per atom, and is listed with 4 atoms in its primitive cell. On its own mesh of k-points, that structure's gap is zero in r²SCAN.", "The magnetic order is undecided, since the lowest states are too close to rank with confidence. DFT often gives a metal weak moments that the real one lacks, so this one's may not be real."]}, "run_times": {"relaxation_and_ground_state": ["The learned potential PET-MAD, first guess at the structure, which DFT may not use (4 atoms): 16 s on 4 vCPUs (Intel Xeon).", "r²SCAN single point, 14 runs: from 8 s (4 atoms, 486 k-points, light settings) to 24 s (8 atoms, 256 k-points, spin-polarised, light settings) on 4 vCPUs (Intel Xeon), summing to 3.3 min.", "r²SCAN single point (8 atoms, 1,728 k-points, spin-polarised): 19 s on 16 vCPUs (Intel Xeon).", "r²SCAN relaxation, 2 runs (4 atoms, 512 k-points): 8 s (5 steps) and 17 s (6 steps) on 4 vCPUs (Intel Xeon).", "r²SCAN relaxation, 3 runs: from 17 s (4 atoms, 3,456 k-points, 8 steps) to 37 s (8 atoms, 1,728 k-points, spin-polarised, 4 steps) on 16 vCPUs, summing to 77 s.", "r²SCAN single point with band energies (8 atoms, 1,728 k-points, bands at 153 k-points, spin-polarised): 29 s on 16 vCPUs (Intel Xeon).", "Together these used 49 vCPU-minutes."]}}